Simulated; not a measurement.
{"formula": "Ag5Bi", "space_group": "Cmmm", "property": "electric field gradients and quadrupole couplings", "method": {"name": "r²SCAN", "program": "dft", "known_error": "In our tests on 74 crystals, 83 quadrupole couplings of various elements lay typically 10% from the measured ones, and within 25% four times in five, though small ones can be far off."}, "notes": ["The gradients are for atoms at rest. Vzz is the tensor's principal value of largest size. A coupling is the size of eQVzz/h, for the isotope's tabulated quadrupole moment Q (Stone, IAEA, INDC(NDS)-0833, 2021, and for Bi arXiv:2503.19488). A site's number counts its element's sites in the structure's order. The gradients are calculated with harder PAW data than usual, which can change the gradients at elements other than Bi by about a tenth.", "Spin–orbit coupling is left out, which can move the gradients at and beside Bi. In our tests it moved some heavy elements' by next to nothing, and Bi's in Bi₂Se₃ by over half."], "caution": "Some of these results are doubtful; see the notes after them.", "values": {"sites": {"Ag1": {"Vzz_1e21_V_per_m2": null}, "Ag2": {"Vzz_1e21_V_per_m2": 0.91, "asymmetry": 0.93}, "Ag3": {"Vzz_1e21_V_per_m2": -1.23, "asymmetry": 0.03}, "Bi": {"Vzz_1e21_V_per_m2": 11.9, "asymmetry": 0.02, "Vzz_axis": "along b", "isotope": "209Bi", "quadrupole_coupling_size_MHz": 121, "highest_NQR_line_MHz": 20.2}}}, "structure": {"cell": {"a": 4.253, "b": 12.923, "c": 4.234}, "sites": [["Ag", "2a", 0, 0, 0], ["Ag", "4i", 0, 0.3254, 0], ["Ag", "4j", 0, 0.1737, 0.5], ["Bi", "2c", 0.5, 0, 0.5]], "relaxed_in": "r²SCAN", "starting_structure": "a calculated one from the Alexandria database"}, "ground_state": {"method": "r²SCAN", "program": "dft", "energy_above_hull_meV_per_atom": 73, "magnetic_order": "none"}, "notes_on_the_results": {"notes": ["In 10²¹ V/m², Vzz comes out as +0.33 (asymmetry 0.23) at Ag1. That isn't given as a value, since it changes much with the k-points.", "At Bi, a coarser mesh of k-points changes the gradient by 5%.", "By Löwdin's projections, Bi's p orbital along the axis of Vzz holds 1.27 electrons, and the two across it 1.28 each on average. These counts move charge from anions to cations, so they compare only between sites with like neighbours, and to about 0.03 electron. In our tests an imbalance of under 0.2 electron followed the gradient poorly.", "At Ag2 and Ag3, a coarser mesh of k-points may change the gradient by up to a quarter, or by 0.04 × 10²¹ V/m² where it is small.", "Where the asymmetry is near 1, Vzz's sign and axis say little."]}, "run_times": {"this_property": ["r²SCAN single point with electric field gradients (6 atoms, 3,600 k-points, 800 eV cutoff): 39 s on 16 vCPUs (AMD EPYC).", "r²SCAN single point with electric field gradients (6 atoms, 1,500 k-points, 800 eV cutoff): 65 s on 4 vCPUs (AMD EPYC).", "r²SCAN single point (6 atoms, 756 k-points): 25 s on 4 vCPUs (AMD EPYC).", "Together these used 16 vCPU-minutes."]}}